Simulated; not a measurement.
{"series": "Hf0.5Zr0.5O2 with n Ca on cation sites and n W on cation sites, in a cell of 32 formula units, stress-free", "what_changes": "the number n", "about": "These values are gathered from the members' own records, and the series may have further members that aren't given here. A pair of members is compared in the methods that have both. The methods disagree on it if two put it in opposite orders, each by more than any stated margin, and it's otherwise too close to tell if one is within that margin. Signs are counted likewise. A percentage is null where the mean size is within the margin. Agreement between methods doesn't show that they're right.", "quantities": [{"quantity": "the monoclinic (P2₁/c) phase's energy over the polar phase's, in meV per formula unit", "methods_and_checks": ["DFT, from structures that the learned potential PET-MAD proposed. Each semilocal functional has its own relaxations, and any other method is a single point on those of r²SCAN+rVV10. The nearest checks against measurements follow, for r²SCAN+rVV10. The tetragonal phase's energy over the monoclinic's at 0 K, against the heats of that change in hot HfO2 and ZrO2: 28% too high on 2 values (mark 30%); the change is 98% off. This missed our marks. Whether the dopants with which one lab found a high remanent polarisation (Y, La, Sr, Ba, Nd, Sm and Er) favour polar over monoclinic HfO2, at 6.25%, more than those with a low one (Al, Ga, In, Mg, Co and Ni): 42 of 42 pairs go the right way. This met our marks. The order within either group wasn't tested. Which way HfO2's phases move with more Y, Sr, Ba, Mg or Ce, against experiment: 5 of 6 go the right way. This met our marks. The wrong one is Mg's."], "members": [{"member": "n = 0 (Hf16Zr16O64)", "r²SCAN+rVV10": -38.9, "r²SCAN": -55.7, "PBEsol": -56.4, "LDA": -44.2, "HSE06": -65.6}, {"member": "n = 1 (Hf15Zr15CaWO64)", "r²SCAN+rVV10": -33.0, "r²SCAN": -48.4, "PBEsol": -50.3, "LDA": -39.0, "HSE06": -57.3}, {"member": "n = 2 (Hf14Zr14Ca2W2O64)", "r²SCAN+rVV10": -27.4, "r²SCAN": -43.1, "PBEsol": -45.1, "LDA": -33.5, "HSE06": -52.4}], "agreement": {"margin": 2.0, "all methods": {"on_each_member's_sign": {"agree": 3, "disagree": 0}, "on_each_pair's_order": {"agree": 3, "disagree": 0}}, "r²SCAN against r²SCAN+rVV10": {"on_each_member's_sign": {"agree": 3, "disagree": 0}, "on_each_pair's_order": {"agree": 3, "disagree": 0}, "mean_difference": -16.0, "mean_absolute_difference_as_percent_of_the_mean_size": 48.2, "mean_absolute_difference_in_changes_between_members_as_percent_of_their_mean_size": 12.2}, "PBEsol against r²SCAN+rVV10": {"on_each_member's_sign": {"agree": 3, "disagree": 0}, "on_each_pair's_order": {"agree": 3, "disagree": 0}, "mean_difference": -17.5, "mean_absolute_difference_as_percent_of_the_mean_size": 52.9, "mean_absolute_difference_in_changes_between_members_as_percent_of_their_mean_size": 3.5}, "LDA against r²SCAN+rVV10": {"on_each_member's_sign": {"agree": 3, "disagree": 0}, "on_each_pair's_order": {"agree": 3, "disagree": 0}, "mean_difference": -5.8, "mean_absolute_difference_as_percent_of_the_mean_size": 17.5, "mean_absolute_difference_in_changes_between_members_as_percent_of_their_mean_size": 7.0}, "HSE06 against r²SCAN+rVV10": {"on_each_member's_sign": {"agree": 3, "disagree": 0}, "on_each_pair's_order": {"agree": 3, "disagree": 0}, "mean_difference": -25.3, "mean_absolute_difference_as_percent_of_the_mean_size": 76.5, "mean_absolute_difference_in_changes_between_members_as_percent_of_their_mean_size": 20.9}}}, {"quantity": "the tetragonal (P4₂/nmc) phase's energy over the polar phase's, in meV per formula unit", "methods_and_checks": ["DFT, from structures that the learned potential PET-MAD proposed. Each semilocal functional has its own relaxations, and any other method is a single point on those of r²SCAN+rVV10. The nearest checks against measurements follow, for r²SCAN+rVV10. The tetragonal phase's energy over the monoclinic's at 0 K, against the heats of that change in hot HfO2 and ZrO2: 28% too high on 2 values (mark 30%); the change is 98% off. This missed our marks. Whether the dopants with which one lab found a high remanent polarisation (Y, La, Sr, Ba, Nd, Sm and Er) favour polar over monoclinic HfO2, at 6.25%, more than those with a low one (Al, Ga, In, Mg, Co and Ni): 42 of 42 pairs go the right way. This met our marks. The order within either group wasn't tested. Which way HfO2's phases move with more Y, Sr, Ba, Mg or Ce, against experiment: 5 of 6 go the right way. This met our marks. The wrong one is Mg's."], "members": [{"member": "n = 0 (Hf16Zr16O64)", "r²SCAN+rVV10": 53.9, "r²SCAN": 56.4, "PBEsol": 50.5, "LDA": 39.2, "HSE06": 54.2}, {"member": "n = 1 (Hf15Zr15CaWO64)", "note": "Its own record lists a doubt. In r²SCAN, the tetragonal phase distorted past our own limits for counting it as that phase.", "r²SCAN+rVV10": 34.6, "PBEsol": 33.7, "LDA": 24.8, "HSE06": 33.7}, {"member": "n = 2 (Hf14Zr14Ca2W2O64)", "note": "Its own record lists a doubt. The cell that is listed as tetragonal is so only on average. It has distorted with the cell's own period, and only 57% of the Hf and Zr that could have eight bonds keep them. An undistorted tetragonal phase would lie higher.", "r²SCAN+rVV10": 7.6, "r²SCAN": 4.6, "PBEsol": 10.1, "LDA": 6.5, "HSE06": 0.5}], "agreement": {"margin": 2.0, "all methods": {"on_each_member's_sign": {"agree": 2, "disagree": 0, "too_close_to_tell": 1}, "on_each_pair's_order": {"agree": 3, "disagree": 0}}, "PBEsol against r²SCAN+rVV10": {"on_each_member's_sign": {"agree": 3, "disagree": 0}, "on_each_pair's_order": {"agree": 3, "disagree": 0}, "mean_difference": -0.6, "mean_absolute_difference_as_percent_of_the_mean_size": 7.1, "mean_absolute_difference_in_changes_between_members_as_percent_of_their_mean_size": 12.7}, "LDA against r²SCAN+rVV10": {"on_each_member's_sign": {"agree": 3, "disagree": 0}, "on_each_pair's_order": {"agree": 3, "disagree": 0}, "mean_difference": -8.53, "mean_absolute_difference_as_percent_of_the_mean_size": 26.6, "mean_absolute_difference_in_changes_between_members_as_percent_of_their_mean_size": 29.4}, "HSE06 against r²SCAN+rVV10": {"on_each_member's_sign": {"agree": 2, "disagree": 0, "too_close_to_tell": 1}, "on_each_pair's_order": {"agree": 3, "disagree": 0}, "mean_difference": -2.57, "mean_absolute_difference_as_percent_of_the_mean_size": 8.6, "mean_absolute_difference_in_changes_between_members_as_percent_of_their_mean_size": 16.0}, "r²SCAN against r²SCAN+rVV10": {"on_each_member's_sign": {"agree": 2, "disagree": 0}, "on_each_pair's_order": {"agree": 1, "disagree": 0}, "mean_difference": -0.25, "mean_absolute_difference_as_percent_of_the_mean_size": 8.9, "mean_absolute_difference_in_changes_between_members_as_percent_of_their_mean_size": 11.9}}}, {"quantity": "the polar phase's gap, in eV", "methods_and_checks": ["DFT, from structures that the learned potential PET-MAD proposed. Each semilocal functional has its own relaxations, and any other method is a single point on those of r²SCAN+rVV10. The gap counts a defect's level. The nearest checks against measurements follow. The HSE06 gap, against a film of Hf0.5Zr0.5O2: 6% too high on 1 value (mark 10%). This met our marks."], "members": [{"member": "n = 0 (Hf16Zr16O64)", "r²SCAN+rVV10": 4.58, "r²SCAN": 4.58, "PBEsol": 4.03, "LDA": 4.05, "HSE06": 5.72}, {"member": "n = 1 (Hf15Zr15CaWO64)", "r²SCAN+rVV10": 2.86, "r²SCAN": 2.9, "PBEsol": 2.51, "LDA": 2.46, "HSE06": 3.9}, {"member": "n = 2 (Hf14Zr14Ca2W2O64)", "r²SCAN+rVV10": 2.94, "r²SCAN": 2.97, "PBEsol": 2.58, "LDA": 2.54, "HSE06": 3.99}], "agreement": {"margin": 0.03, "all methods": {"on_each_member's_sign": {"agree": 3, "disagree": 0}, "on_each_pair's_order": {"agree": 3, "disagree": 0}}, "r²SCAN against r²SCAN+rVV10": {"on_each_member's_sign": {"agree": 3, "disagree": 0}, "on_each_pair's_order": {"agree": 3, "disagree": 0}, "mean_difference": 0.0233, "mean_absolute_difference_as_percent_of_the_mean_size": 0.7, "mean_absolute_difference_in_changes_between_members_as_percent_of_their_mean_size": 2.3}, "PBEsol against r²SCAN+rVV10": {"on_each_member's_sign": {"agree": 3, "disagree": 0}, "on_each_pair's_order": {"agree": 3, "disagree": 0}, "mean_difference": -0.42, "mean_absolute_difference_as_percent_of_the_mean_size": 12.1, "mean_absolute_difference_in_changes_between_members_as_percent_of_their_mean_size": 11.6}, "LDA against r²SCAN+rVV10": {"on_each_member's_sign": {"agree": 3, "disagree": 0}, "on_each_pair's_order": {"agree": 3, "disagree": 0}, "mean_difference": -0.443, "mean_absolute_difference_as_percent_of_the_mean_size": 12.8, "mean_absolute_difference_in_changes_between_members_as_percent_of_their_mean_size": 7.6}, "HSE06 against r²SCAN+rVV10": {"on_each_member's_sign": {"agree": 3, "disagree": 0}, "on_each_pair's_order": {"agree": 3, "disagree": 0}, "mean_difference": 1.08, "mean_absolute_difference_as_percent_of_the_mean_size": 31.1, "mean_absolute_difference_in_changes_between_members_as_percent_of_their_mean_size": 5.8}}}, {"quantity": "the barrier to uniform reversal by the tetragonal structure, in meV per formula unit", "methods_and_checks": ["DFT, from structures that the learned potential PET-MAD proposed. Each semilocal functional has its own relaxations, and any other method is a single point on those of r²SCAN+rVV10. A barrier is its top over the starting state, so it leaves out the larger climb from any lower structure on the way. Barriers have no measured values. The nearest checks against measurements follow, for r²SCAN+rVV10. The steepest slope of a uniform reversal's energy against its polarisation, on the route where it's least, against the coercive fields along c of (111) HfO2 films with Ce, Y or Zr: 7.7 times as large on 5 values (mark 50%). This missed our marks. Films switch by nuclei and moving walls."], "members": [{"member": "n = 0 (Hf16Zr16O64)", "r²SCAN+rVV10": 62.2, "r²SCAN": 61.1, "PBEsol": 59.2, "LDA": 56.9, "HSE06": 59.4}, {"member": "n = 1 (Hf15Zr15CaWO64)", "r²SCAN+rVV10": 46.6, "r²SCAN": 47.5, "PBEsol": 46.2, "LDA": 46.9, "HSE06": 40.6}, {"member": "n = 2 (Hf14Zr14Ca2W2O64)", "r²SCAN+rVV10": 35.1, "r²SCAN": 30.3, "PBEsol": 35.3, "LDA": 37.1, "HSE06": 28.3}], "agreement": {"margin": 2.0, "all methods": {"on_each_member's_sign": {"agree": 3, "disagree": 0}, "on_each_pair's_order": {"agree": 3, "disagree": 0}}, "r²SCAN against r²SCAN+rVV10": {"on_each_member's_sign": {"agree": 3, "disagree": 0}, "on_each_pair's_order": {"agree": 3, "disagree": 0}, "mean_difference": -1.67, "mean_absolute_difference_as_percent_of_the_mean_size": 4.7, "mean_absolute_difference_in_changes_between_members_as_percent_of_their_mean_size": 21.0}, "PBEsol against r²SCAN+rVV10": {"on_each_member's_sign": {"agree": 3, "disagree": 0}, "on_each_pair's_order": {"agree": 3, "disagree": 0}, "mean_difference": -1.07, "mean_absolute_difference_as_percent_of_the_mean_size": 2.5, "mean_absolute_difference_in_changes_between_members_as_percent_of_their_mean_size": 11.8}, "LDA against r²SCAN+rVV10": {"on_each_member's_sign": {"agree": 3, "disagree": 0}, "on_each_pair's_order": {"agree": 3, "disagree": 0}, "mean_difference": -1.0, "mean_absolute_difference_as_percent_of_the_mean_size": 5.3, "mean_absolute_difference_in_changes_between_members_as_percent_of_their_mean_size": 26.9}, "HSE06 against r²SCAN+rVV10": {"on_each_member's_sign": {"agree": 3, "disagree": 0}, "on_each_pair's_order": {"agree": 3, "disagree": 0}, "mean_difference": -5.2, "mean_absolute_difference_as_percent_of_the_mean_size": 10.8, "mean_absolute_difference_in_changes_between_members_as_percent_of_their_mean_size": 14.8}}}, {"quantity": "the barrier to uniform reversal across the cation planes, in meV per formula unit", "methods_and_checks": ["DFT, from structures that the learned potential PET-MAD proposed. Each semilocal functional has its own relaxations, and any other method is a single point on those of r²SCAN+rVV10. A barrier is its top over the starting state, so it leaves out the larger climb from any lower structure on the way. Barriers have no measured values. The nearest checks against measurements follow, for r²SCAN+rVV10. The steepest slope of a uniform reversal's energy against its polarisation, on the route where it's least, against the coercive fields along c of (111) HfO2 films with Ce, Y or Zr: 7.7 times as large on 5 values (mark 50%). This missed our marks. Films switch by nuclei and moving walls."], "members": [{"member": "n = 0 (Hf16Zr16O64)", "r²SCAN+rVV10": 148.2, "r²SCAN": 161.8, "PBEsol": 152.4, "LDA": 148.3, "HSE06": 181.5}, {"member": "n = 1 (Hf15Zr15CaWO64)", "r²SCAN+rVV10": 145.9, "r²SCAN": 158.7, "PBEsol": 148.3, "LDA": 144.4, "HSE06": 177.2}, {"member": "n = 2 (Hf14Zr14Ca2W2O64)", "r²SCAN+rVV10": 135.2, "r²SCAN": 146.9, "PBEsol": 137.5, "LDA": 135.1, "HSE06": 164.2}], "agreement": {"margin": 2.0, "all methods": {"on_each_member's_sign": {"agree": 3, "disagree": 0}, "on_each_pair's_order": {"agree": 3, "disagree": 0}}, "r²SCAN against r²SCAN+rVV10": {"on_each_member's_sign": {"agree": 3, "disagree": 0}, "on_each_pair's_order": {"agree": 3, "disagree": 0}, "mean_difference": 12.7, "mean_absolute_difference_as_percent_of_the_mean_size": 8.9, "mean_absolute_difference_in_changes_between_members_as_percent_of_their_mean_size": 14.6}, "PBEsol against r²SCAN+rVV10": {"on_each_member's_sign": {"agree": 3, "disagree": 0}, "on_each_pair's_order": {"agree": 3, "disagree": 0}, "mean_difference": 2.97, "mean_absolute_difference_as_percent_of_the_mean_size": 2.1, "mean_absolute_difference_in_changes_between_members_as_percent_of_their_mean_size": 14.6}, "LDA against r²SCAN+rVV10": {"on_each_member's_sign": {"agree": 3, "disagree": 0}, "on_each_pair's_order": {"agree": 3, "disagree": 0}, "mean_difference": -0.5, "mean_absolute_difference_as_percent_of_the_mean_size": 0.4, "mean_absolute_difference_in_changes_between_members_as_percent_of_their_mean_size": 12.3}, "HSE06 against r²SCAN+rVV10": {"on_each_member's_sign": {"agree": 3, "disagree": 0}, "on_each_pair's_order": {"agree": 3, "disagree": 0}, "mean_difference": 31.2, "mean_absolute_difference_as_percent_of_the_mean_size": 21.8, "mean_absolute_difference_in_changes_between_members_as_percent_of_their_mean_size": 33.1}}}, {"quantity": "the barrier on the lowest free path found, in meV per formula unit", "methods_and_checks": ["DFT, from structures that the learned potential PET-MAD proposed. Each semilocal functional has its own relaxations, and any other method is a single point on those of r²SCAN+rVV10. A barrier is its top over the starting state, so it leaves out the larger climb from any lower structure on the way. On a free path the rows of atoms needn't reverse in step, so its barrier depends on the cell's size. The main method is r²SCAN+rVV10. The other methods have only the saddle that is highest in the main one. Barriers have no measured values. The nearest checks against measurements follow, for r²SCAN+rVV10. The steepest slope of a uniform reversal's energy against its polarisation, on the route where it's least, against the coercive fields along c of (111) HfO2 films with Ce, Y or Zr: 7.7 times as large on 5 values (mark 50%). This missed our marks. Films switch by nuclei and moving walls."], "members": [{"member": "n = 0 (Hf16Zr16O64)", "r²SCAN+rVV10": 56.8, "r²SCAN": 61.4, "PBEsol": 56.3, "LDA": 55.9}, {"member": "n = 1 (Hf15Zr15CaWO64)", "note": "Its own record lists a doubt. In LDA no saddle was found near the free path's top, so it has no value there.", "r²SCAN+rVV10": 34.7, "r²SCAN": 35.5, "PBEsol": 34.5, "HSE06": 33.1}, {"member": "n = 2 (Hf14Zr14Ca2W2O64)", "note": "Its own record lists a doubt. On the free path HSE06 has only a point at the r²SCAN+rVV10 top, and is much lower there. Its own top may lie elsewhere on that path and be higher.", "r²SCAN+rVV10": 24.4, "r²SCAN": 18.3, "PBEsol": 25.8, "LDA": 28.5, "HSE06": 14.4}]}, {"quantity": "the polarisation that reverses by the tetragonal structure, in μC/cm²", "methods_and_checks": ["DFT, from structures that the learned potential PET-MAD proposed. Each semilocal functional has its own relaxations, and any other method is a single point on those of r²SCAN+rVV10. The nearest checks against measurements follow, for r²SCAN+rVV10. The polarisation by the tetragonal route, against spontaneous ones inferred from Y-doped HfO2 films: 12% off on 3 values (mark 20%). This met our marks. That polarisation, against √3 times the remanent one of (111) HfO2 films with Ce, Y or Zr: 2.1 times as large on 5 values (mark 20%); the changes are 46% off; 2 of 2 go the right way. This missed our marks. A remanent value counts only the part of a film that is polar and switches."], "members": [{"member": "n = 0 (Hf16Zr16O64)", "r²SCAN+rVV10": 53.8, "r²SCAN": 52.0, "PBEsol": 54.5, "LDA": 56.7}, {"member": "n = 1 (Hf15Zr15CaWO64)", "r²SCAN+rVV10": 53.1, "r²SCAN": 50.6, "PBEsol": 53.6, "LDA": 56.2}, {"member": "n = 2 (Hf14Zr14Ca2W2O64)", "r²SCAN+rVV10": 52.7, "r²SCAN": 50.2, "PBEsol": 53.2, "LDA": 55.7}], "agreement": {"margin": 0.3, "all methods": {"on_each_member's_sign": {"agree": 3, "disagree": 0}, "on_each_pair's_order": {"agree": 3, "disagree": 0}}, "r²SCAN against r²SCAN+rVV10": {"on_each_member's_sign": {"agree": 3, "disagree": 0}, "on_each_pair's_order": {"agree": 3, "disagree": 0}, "mean_difference": -2.27, "mean_absolute_difference_as_percent_of_the_mean_size": 4.3, "mean_absolute_difference_in_changes_between_members_as_percent_of_their_mean_size": 63.6}, "PBEsol against r²SCAN+rVV10": {"on_each_member's_sign": {"agree": 3, "disagree": 0}, "on_each_pair's_order": {"agree": 3, "disagree": 0}, "mean_difference": 0.567, "mean_absolute_difference_as_percent_of_the_mean_size": 1.1, "mean_absolute_difference_in_changes_between_members_as_percent_of_their_mean_size": 18.2}, "LDA against r²SCAN+rVV10": {"on_each_member's_sign": {"agree": 3, "disagree": 0}, "on_each_pair's_order": {"agree": 3, "disagree": 0}, "mean_difference": 3.0, "mean_absolute_difference_as_percent_of_the_mean_size": 5.6, "mean_absolute_difference_in_changes_between_members_as_percent_of_their_mean_size": 18.2}}}, {"quantity": "the polarisation that reverses across the cation planes, in μC/cm²", "methods_and_checks": ["DFT, from structures that the learned potential PET-MAD proposed. Each semilocal functional has its own relaxations, and any other method is a single point on those of r²SCAN+rVV10. The nearest checks against measurements follow, for r²SCAN+rVV10. The polarisation by the tetragonal route, against spontaneous ones inferred from Y-doped HfO2 films: 12% off on 3 values (mark 20%). This met our marks. That polarisation, against √3 times the remanent one of (111) HfO2 films with Ce, Y or Zr: 2.1 times as large on 5 values (mark 20%); the changes are 46% off; 2 of 2 go the right way. This missed our marks. A remanent value counts only the part of a film that is polar and switches."], "members": [{"member": "n = 0 (Hf16Zr16O64)", "r²SCAN+rVV10": 67.3, "r²SCAN": 68.5, "PBEsol": 67.0, "LDA": 66.7}, {"member": "n = 1 (Hf15Zr15CaWO64)", "r²SCAN": 69.6, "PBEsol": 67.7, "LDA": 67.1}, {"member": "n = 2 (Hf14Zr14Ca2W2O64)", "r²SCAN+rVV10": 67.6, "r²SCAN": 69.3, "PBEsol": 67.5, "LDA": 67.1}]}]}